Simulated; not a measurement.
{"formula": "YSc2Ga", "space_group": "P4/mmm", "property": "a calculation that gave no result", "of": {"calculation": "the spins' linear response", "settings": {"transition": "Curie", "functional": "r2SCAN"}}, "method": {"name": "the spins' linear response, for the crystal as relaxed in r²SCAN", "program": "dft"}, "caution": "The crystal's structure or ground state is in some doubt; see the notes after the results.", "structure": {"cell": {"a": 3.342, "c": 8.54}, "sites": [["Y", "1a", 0, 0, 0], ["Sc", "2h", 0.5, 0.5, 0.3013], ["Ga", "1b", 0, 0, 0.5]], "relaxed_in": "r²SCAN", "starting_structure": "a calculated one from the Alexandria database"}, "ground_state": {"method": "r²SCAN", "program": "dft", "energy_above_hull_meV_per_atom": 137, "magnetic_order": "ferromagnetic", "kind_of_order_is_decided_in_this_method": false}, "notes_on_the_results": {"notes": ["The calculation in r²SCAN gave no ordering temperature. In this calculation the moments die, so there is nothing to couple.", "The remaining notes are on the crystal's structure and ground state.", "The magnetic order is undecided, since the lowest states are too close to rank with confidence. DFT often gives a metal weak moments that the real one lacks, so this one's may not be real."]}, "run_times": {"this_calculation": ["r²SCAN single point (4 atoms, 144 k-points, spin-polarised, light settings): 8 s on 4 vCPUs (Intel Xeon)."]}}